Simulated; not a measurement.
{"material": "amorphous SiO₂/largely crystalline HfO₂ with an oxide layer of 50% Ca and 50% Ce, at 10.9×10¹⁴ cations/cm²", "family": "thinner and thicker dipole layers between amorphous silica and largely crystalline hafnia", "design": {"dopant": "Ca", "codopant": "Ce", "share": 50, "cations": 12}, "added_cations_1e14_per_cm2": {"Ca": 5.44, "Ce": 5.44}, "method": "Learned potentials made this structure. NEP89 quenched the two films, and PET-MAD relaxed them, and then, with every mass set to 25 u, melted the middle of the stack at 5000 K, held it at 3200 K for 4.5 ps, cooled it to 1400 K in 9 ps and then to 100 K, and relaxed it. r²SCAN at 500 eV (PAW, Γ point, dipole correction) then relaxed it for up to 12 steps, towards 0.12 eV/Å. Atoms tagged 0 stayed where the potentials put them, and those tagged 2 moved as one body. The undoped stacks' and crystalline oxides' values were calculated beforehand in the DFT code, with the same PAW files. A threshold shift is the vacuum step of a blank, which is the same stack with a layer of HfO₂, less this stack's. The blank's layer has as many cations as this one. What HSE06 adds to the blank is taken from a blank with eight. No cell was tested for whether bonds still join the silica to the hafnia.", "check_against_measurements": "At this dose the method failed its check. With La, Al and Y, mean shifts from the blank were 0.37 V off, where predicting no shift gives 0.29, though the three came out in the measured order. From the stack with no layer, which wasn't the check's zero, they were 0.20 V off. The measured values were interpolated or scaled from other doses, and the other elements and quantities are unchecked at this one. No measured shift was compared for Ca. No measured shift was compared for Ce.", "limits": "There is no silicon channel, gate metal or fixed charge, and the layer was put at the interface by hand. The potentials have no explicit long-range electrostatics. PET-MAD's energies favour large dipoles more than r²SCAN's do, so it probably exaggerates differences between layers. The slab's free faces can set its gap. The melt's height is fixed by an assumed volume for each oxide, which the added thickness mostly repeats.", "note": "This is one small glass. Its step scatters from glass to glass by 0.6 to 1.2 V, depending on the layer, so only the mean of many is a prediction. A state's shares are as the DFT code divides it among the atoms, and another division would give other shares.", "zero_of_the_shifts": "The blank only adds HfO₂ to HfO₂, which should shift nothing, yet its vacuum step lies 0.41 ± 0.05 V from that of the stack with no layer, for an unknown cause. So the zero of these shifts is unsure by about that much, and those from the blank were mostly more negative than the measured ones.", "threshold_shift_of_all_cells_V": {"mean": -0.842, "standard_error": 0.06, "cells": 122, "mean_from_the_stack_with_no_layer": -0.416}, "r2SCAN": {"vacuum_step_hafnia_less_silica_eV": -1.007, "slab_gap_eV": 1.012, "highest_filled_state_shares": {"O": 0.77, "Si": 0.0, "Hf": 0.02, "Ce": 0.2, "Ca": 0.01}, "lowest_empty_state_shares": {"O": 0.03, "Si": 0.0, "Hf": 0.0, "Ce": 0.97, "Ca": 0.0}, "threshold_shift_V": -0.821, "largest_force_left_eV_per_angstrom": 0.519, "dopants": {"Ca": {"effective_coordination_number": 5.28, "oxygen_bond_angstrom": 2.388, "share_of_its_oxygens_on_Si": 0.43, "share_of_its_oxygens_on_Hf": 0.5}, "Ce": {"effective_coordination_number": 4.9, "oxygen_bond_angstrom": 2.207, "share_of_its_oxygens_on_Si": 0.63, "share_of_its_oxygens_on_Hf": 0.4}}, "Si_O_Si_bridges": 37, "oxygens_on_one_Si": 22, "O_O_bonds": 0}, "structure_from_the_learned_potentials": {"cell_angstrom": [10.5, 10.5, 30.0], "elements": "O Si O O O O Si O O O Si O O O Si O O Si O Si O Si O O O Si O Si Si O Si Si O O O O Si O O O O O Si O O O O O Si Si Si Si O O O O O O O O Si O O Si Si Si O O Si O Si O O Hf O Hf Hf Hf Hf O Hf O Hf Hf O O Hf O Hf O Hf O Hf O O Hf O O O Hf O Hf O O O O O O O O O O Hf O O O O O O O O O O O Hf Hf Hf O Hf O O Hf O O O O Hf O Hf O Hf O O O Ce Ca Ce O Ca O O O O Ce O O Ca O Ca O O O O Ce O Ce Ca Ce O O O O Ca O", "tags": "010100001001101001000101011101000010001111011110110101011011111010010011112211221221121212112222111112212221122121222111122212211112121112222121111111111111111111111111111111", "positions_angstrom": [[2.121, 7.28, 5.065], [8.408, 0.258, 10.84], [10.264, 1.556, 7.8], [3.82, 7.602, 13.243], [2.691, 8.242, 7.554], [8.355, 8.876, 6.619], [4.831, 10.38, 5.949], [0.05, 10.174, 5.839], [5.359, 1.124, 11.451], [6.27, 8.581, 8.187], [0.687, 0.964, 6.576], [7.901, 9.311, 10.157], [1.366, 2.388, 9.745], [10.127, 7.461, 5.436], [9.03, 7.659, 15.015], [0.096, 8.623, 7.852], [5.405, 4.219, 6.215], [5.972, 5.473, 9.918], [1.073, 3.748, 7.405], [0.381, 2.865, 8.559], [3.674, 9.359, 5.37], [5.718, 4.241, 14.986], [3.021, 3.514, 5.542], [8.006, 1.611, 10.0], [0.8, 4.905, 5.081], [3.75, 9.237, 13.495], [9.197, 6.475, 16.076], [3.92, 6.702, 14.664], [0.868, 6.426, 5.649], [7.081, 4.247, 9.945], [1.425, 3.586, 5.829], [3.498, 0.993, 8.171], [4.831, 1.484, 5.474], [4.603, 10.494, 7.541], [7.809, 0.264, 12.328], [6.742, 6.724, 6.458], [9.913, 8.779, 6.39], [4.023, 2.496, 7.773], [3.425, 0.551, 9.749], [5.258, 2.85, 15.701], [0.492, 2.775, 12.651], [8.872, 7.4, 13.412], [6.857, 8.356, 6.701], [4.874, 5.432, 11.036], [1.899, 3.057, 14.933], [9.577, 3.597, 9.244], [6.823, 6.916, 10.148], [1.055, 6.288, 7.267], [0.95, 9.185, 13.984], [6.556, 8.467, 9.752], [1.317, 7.613, 8.157], [9.507, 3.204, 13.172], [0.813, 2.128, 5.426], [0.346, 0.142, 13.639], [2.126, 0.716, 7.319], [6.096, 0.899, 19.24], [1.072, 8.216, 12.7], [6.137, 9.443, 5.705], [8.816, 2.029, 14.034], [1.368, 7.359, 9.755], [4.469, 10.449, 10.897], [5.039, 9.981, 14.087], [2.09, 4.859, 12.953], [5.452, 5.758, 6.828], [8.317, 3.218, 10.188], [3.242, 7.932, 6.037], [4.287, 6.706, 6.221], [5.259, 9.105, 10.476], [4.372, 2.923, 6.23], [5.309, 5.519, 8.435], [1.986, 3.328, 13.355], [9.361, 6.054, 11.076], [7.765, 2.787, 21.008], [10.079, 2.25, 17.903], [2.617, 3.542, 22.914], [4.367, 4.956, 23.4], [6.153, 1.701, 21.122], [9.683, 6.98, 20.778], [4.367, 10.203, 23.413], [6.122, 6.068, 23.12], [5.988, 7.063, 20.91], [9.616, 3.538, 22.918], [0.867, 4.954, 23.4], [2.776, 1.678, 20.89], [0.838, 5.496, 21.311], [2.617, 0.816, 23.117], [6.406, 1.787, 17.209], [4.366, 8.83, 24.885], [5.985, 9.412, 16.046], [7.863, 3.581, 24.873], [4.488, 9.834, 19.217], [7.847, 6.492, 21.443], [9.618, 2.288, 24.502], [2.616, 8.79, 22.93], [4.364, 3.584, 24.871], [0.868, 10.202, 23.413], [4.275, 5.329, 17.348], [4.396, 0.176, 21.298], [3.998, 8.071, 20.244], [9.458, 1.723, 21.096], [4.812, 0.453, 16.946], [7.869, 4.954, 23.403], [0.867, 6.388, 24.931], [4.376, 5.736, 21.351], [4.368, 1.145, 24.93], [6.114, 3.544, 22.916], [6.115, 8.791, 22.93], [9.602, 5.743, 19.232], [7.935, 0.208, 21.312], [0.868, 1.144, 24.932], [0.87, 3.582, 24.871], [8.436, 2.393, 16.894], [2.618, 7.535, 24.509], [6.433, 3.514, 18.27], [7.873, 6.388, 24.934], [9.617, 0.811, 23.122], [6.119, 0.816, 23.12], [10.198, 3.065, 19.818], [7.573, 10.381, 17.384], [2.85, 0.608, 19.24], [0.502, 3.99, 17.458], [9.618, 6.066, 23.116], [9.615, 8.788, 22.928], [4.367, 6.389, 24.929], [7.839, 9.863, 19.331], [7.866, 10.202, 23.415], [6.118, 2.292, 24.5], [9.469, 0.741, 19.271], [2.561, 6.952, 21.066], [6.344, 8.889, 20.193], [2.388, 6.059, 19.26], [2.618, 2.292, 24.499], [0.963, 8.094, 20.816], [2.616, 6.068, 23.115], [0.443, 0.852, 16.791], [6.24, 6.122, 19.188], [0.918, 4.634, 19.354], [7.868, 1.143, 24.935], [9.619, 7.534, 24.509], [0.868, 8.829, 24.885], [6.119, 7.537, 24.511], [4.543, 2.746, 20.936], [7.863, 8.828, 24.887], [2.79, 8.906, 18.024], [7.658, 5.244, 17.776], [2.875, 6.26, 11.471], [9.943, 7.805, 11.229], [4.604, 5.274, 14.38], [2.738, 1.257, 16.081], [2.492, 9.536, 14.516], [7.871, 8.761, 15.391], [10.437, 8.63, 15.156], [6.906, 0.768, 15.263], [9.141, 0.372, 15.376], [3.365, 9.895, 12.01], [9.543, 4.587, 13.916], [4.477, 4.36, 19.402], [4.903, 7.689, 15.524], [0.716, 5.155, 15.413], [2.336, 3.279, 19.748], [0.883, 0.781, 21.312], [5.487, 8.636, 17.823], [9.196, 8.465, 19.5], [3.674, 7.123, 17.6], [6.46, 3.746, 13.599], [6.372, 1.562, 13.336], [7.8, 5.512, 12.777], [1.404, 1.036, 11.448], [2.85, 2.164, 12.571], [10.023, 10.493, 10.846], [8.588, 3.35, 11.801], [2.538, 6.622, 15.472], [0.882, 9.73, 19.255], [6.789, 5.085, 15.863]]}, "structure_after_r2SCAN": {"cell_angstrom": [10.5, 10.5, 30.0], "elements": "O Si O O O O Si O O O Si O O O Si O O Si O Si O Si O O O Si O Si Si O Si Si O O O O Si O O O O O Si O O O O O Si Si Si Si O O O O O O O O Si O O Si Si Si O O Si O Si O O Hf O Hf Hf Hf Hf O Hf O Hf Hf O O Hf O Hf O Hf O Hf O O Hf O O O Hf O Hf O O O O O O O O O O Hf O O O O O O O O O O O Hf Hf Hf O Hf O O Hf O O O O Hf O Hf O Hf O O O Ce Ca Ce O Ca O O O O Ce O O Ca O Ca O O O O Ce O Ce Ca Ce O O O O Ca O", "tags": "010100001001101001000101011101000010001111011110110101011011111010010011112211221221121212112222111112212221122121222111122212211112121112222121111111111111111111111111111111", "positions_angstrom": [[2.121, 7.28, 5.065], [8.486, 0.331, 10.773], [10.264, 1.556, 7.8], [3.97, 7.914, 13.188], [2.691, 8.242, 7.554], [8.355, 8.876, 6.619], [4.831, 10.38, 5.949], [0.05, 10.174, 5.839], [5.511, 1.237, 11.262], [6.27, 8.581, 8.187], [0.687, 0.964, 6.576], [7.902, 9.399, 10.122], [1.368, 2.417, 9.74], [10.127, 7.461, 5.436], [9.163, 8.055, 14.94], [0.096, 8.623, 7.852], [5.405, 4.219, 6.215], [5.973, 5.519, 9.92], [1.073, 3.748, 7.405], [0.381, 2.865, 8.559], [3.674, 9.359, 5.37], [5.83, 4.559, 14.719], [3.021, 3.514, 5.542], [8.074, 1.715, 9.997], [0.8, 4.905, 5.081], [3.889, 9.538, 13.485], [9.261, 6.881, 16.001], [4.128, 7.06, 14.62], [0.868, 6.426, 5.649], [7.104, 4.312, 9.897], [1.425, 3.586, 5.829], [3.498, 0.993, 8.171], [4.831, 1.484, 5.474], [4.603, 10.494, 7.541], [7.94, 0.368, 12.286], [6.742, 6.724, 6.458], [9.913, 8.779, 6.39], [4.023, 2.496, 7.773], [3.425, 0.596, 9.741], [5.445, 3.314, 15.665], [0.637, 2.989, 12.57], [9.013, 7.727, 13.36], [6.857, 8.356, 6.701], [4.865, 5.447, 11.022], [2.058, 3.197, 14.892], [9.611, 3.678, 9.192], [6.795, 6.974, 10.174], [1.055, 6.288, 7.267], [1.097, 9.472, 13.912], [6.565, 8.516, 9.75], [1.317, 7.613, 8.157], [9.657, 3.433, 13.074], [0.813, 2.128, 5.426], [0.532, 0.424, 13.497], [2.126, 0.716, 7.319], [6.415, 1.589, 19.097], [1.209, 8.466, 12.66], [6.137, 9.443, 5.705], [8.959, 2.256, 13.918], [1.402, 7.394, 9.756], [4.546, 10.57, 10.838], [5.151, 10.372, 14.028], [2.168, 5.058, 12.991], [5.452, 5.758, 6.828], [8.361, 3.336, 10.154], [3.242, 7.932, 6.037], [4.287, 6.706, 6.221], [5.263, 9.172, 10.464], [4.372, 2.923, 6.23], [5.309, 5.519, 8.435], [2.124, 3.498, 13.323], [9.369, 6.245, 11.093], [8.051, 3.513, 20.92], [10.3, 2.901, 17.766], [2.924, 4.398, 22.817], [4.675, 5.812, 23.303], [6.44, 2.426, 20.984], [10.006, 7.676, 20.646], [4.674, 11.059, 23.316], [6.429, 6.924, 23.023], [6.3, 7.81, 20.895], [9.923, 4.394, 22.821], [1.174, 5.809, 23.303], [3.081, 2.405, 20.769], [1.164, 6.226, 21.188], [2.924, 1.672, 23.02], [6.658, 2.346, 17.075], [4.673, 9.685, 24.788], [6.176, 9.877, 15.939], [8.17, 4.437, 24.776], [4.775, 10.525, 19.046], [8.164, 7.263, 21.374], [9.925, 3.143, 24.405], [2.924, 9.646, 22.833], [4.671, 4.44, 24.774], [1.175, 11.058, 23.316], [5.097, 6.181, 17.273], [4.711, 0.926, 21.168], [4.204, 8.792, 20.02], [9.739, 2.482, 20.985], [5.09, 0.931, 16.938], [8.176, 5.81, 23.306], [1.174, 7.244, 24.834], [4.665, 6.511, 21.272], [4.675, 2.001, 24.833], [6.422, 4.4, 22.819], [6.422, 9.647, 22.833], [9.992, 6.516, 19.1], [8.219, 0.946, 21.218], [1.175, 2.0, 24.835], [1.177, 4.438, 24.774], [8.695, 2.783, 16.681], [2.925, 8.391, 24.412], [6.72, 4.132, 18.025], [8.18, 7.244, 24.836], [9.924, 1.667, 23.025], [6.426, 1.672, 23.022], [10.43, 3.786, 19.649], [7.826, 10.847, 17.281], [3.162, 1.356, 19.088], [0.844, 4.551, 17.312], [9.926, 6.922, 23.018], [9.923, 9.643, 22.832], [4.674, 7.245, 24.832], [8.152, 10.557, 19.282], [8.173, 11.057, 23.318], [6.425, 3.148, 24.404], [9.717, 1.468, 19.18], [2.848, 7.637, 20.922], [6.599, 9.59, 20.023], [2.755, 6.669, 19.114], [2.925, 3.148, 24.402], [1.283, 8.803, 20.681], [2.923, 6.924, 23.018], [0.571, 1.323, 16.801], [6.562, 6.72, 19.317], [1.147, 5.33, 19.193], [8.175, 1.998, 24.838], [9.926, 8.39, 24.412], [1.175, 9.685, 24.788], [6.426, 8.393, 24.414], [4.849, 3.494, 20.818], [8.17, 9.684, 24.79], [3.011, 9.736, 17.73], [7.302, 6.108, 17.393], [2.99, 6.444, 11.488], [10.055, 7.962, 11.202], [4.666, 5.598, 14.258], [2.886, 1.408, 16.289], [2.622, 9.804, 14.496], [8.021, 9.174, 15.308], [10.577, 8.992, 15.1], [7.053, 1.186, 15.164], [9.294, 0.78, 15.449], [3.466, 10.152, 12.013], [9.722, 4.803, 13.841], [4.7, 5.111, 19.33], [5.115, 8.125, 15.376], [0.97, 5.475, 15.213], [2.593, 3.987, 19.682], [1.186, 1.52, 21.192], [5.684, 9.083, 17.691], [9.515, 9.202, 19.417], [3.82, 7.821, 17.47], [6.391, 3.932, 13.302], [6.541, 1.777, 13.125], [7.928, 5.78, 12.931], [1.483, 1.163, 11.474], [2.981, 2.379, 12.478], [10.094, 10.55, 10.758], [8.692, 3.529, 11.742], [2.77, 6.99, 15.48], [1.175, 10.453, 19.17], [7.049, 5.491, 15.237]]}, "run_times": ["melt and quench of 2 cells with the learned potential PET-MAD, 64 runs (174 atoms): 2,897 to 6,172 s each on 4 vCPUs (AMD EPYC, Intel Xeon).", "r²SCAN relaxation, 128 runs (174 atoms): 492 to 6,508 s each on 16 vCPUs (AMD EPYC, Intel Xeon).", "HSE06 single point, 3 runs (174 atoms): 1,021 to 1,399 s each on 16 vCPUs (Intel Xeon)."]}